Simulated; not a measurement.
{"formula": "V4Fe5Zn", "space_group": "P4/mmm", "property": "magnetic moments under pressure", "method": {"name": "r²SCAN, from cells of slightly less and more volume with the shape and atoms relaxed, at 0 K", "program": "dft", "known_error": "In our tests of r²SCAN on three strongly magnetic metals, the net moment's fall with pressure was within 12% of the measured one in two of them, but three times too small in YFe₂, and in 29 crystals whose d ln m/d ln V was 1 or more, another meta-GGA found no magnetic order in half, and typically differed by a factor of two in the rest."}, "notes": ["r²SCAN can give V, Cr or Mn moments that are too large, or that the real metal lacks, and may then make it far too soft. In one test, on ten metals in which a third or more of the atoms were of those elements and had at least 1 μB, three bulk moduli were 24 to 43% below the measured ones, and the rest within 18%.", "The remaining notes are on the crystal's structure and ground state.", "r²SCAN puts the magnetic metals Cr, Fe and Co too low in energy beside many of their compounds, so one that has been made can seem unstable, most of all where that element is among its competing phases.", "r²SCAN can give a metal moments that are too large, or that the real one lacks, and can choose the wrong order."], "caution": "Some of these results are doubtful; see the notes after them.", "values": {"log_moment_slope_with_log_volume": 2.23, "hydrostatic_bulk_modulus_GPa": 121}, "structure": {"cell": {"a": 2.952, "c": 14.406}, "sites": [["V", "2g", 0, 0, 0.1024], ["V", "2g", 0, 0, 0.307], ["Fe", "1c", 0.5, 0.5, 0], ["Fe", "2h", 0.5, 0.5, 0.2021], ["Fe", "2h", 0.5, 0.5, 0.3974], ["Zn", "1b", 0, 0, 0.5]], "relaxed_in": "r²SCAN", "starting_structure": "a calculated one from the Open Quantum Materials Database"}, "ground_state": {"method": "r²SCAN", "program": "dft", "energy_above_hull_meV_per_atom": 89, "magnetic_order": "antiferromagnetic"}, "notes_on_the_results": {"notes": ["With 2% less and more volume (steps of 0.02 in ln V), and the shape and atoms relaxed, in the same magnetic order, the pressure changes by +2.48 and −2.37 GPa, which is a bulk modulus of 121 GPa. Each 1% of volume changes a by 0.35% and c by 0.29%.", "The integral of the spin density's size, which is 1.90 μB per atom, changes by −4.66% when squeezed and by +4.26% when stretched, so d ln m/d ln V is 2.23.", "Its elastic constants didn't settle whether the structure is mechanically stable, and these results are for it with its symmetry kept."]}, "run_times": {"this_property": ["r²SCAN relaxation in a fixed cell, 7 runs (20 atoms, 392 k-points, spin-polarised): from 31 s to 51 s (both of those: 3 steps) on 16 vCPUs (AMD EPYC), summing to 4.8 min."]}}